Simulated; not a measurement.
{"formula": "Sc3PdPt2Ga3", "space_group": "P-62m", "property": "electric field gradients and quadrupole couplings", "method": {"name": "r²SCAN", "program": "our DFT code", "known_error": "These runs use's own PAW data, which differ from the ground state's."}, "notes": ["The gradients are for atoms at rest. Vzz is the tensor's principal value of largest size. A coupling is the size of eQVzz/h, for the isotope's tabulated quadrupole moment Q (Stone, IAEA, INDC(NDS)-0833, 2021).", "Spin–orbit coupling is left out, which can move the gradients at and beside Pt. In our tests it moved some heavy elements' by next to nothing, and Bi's in Bi₂Se₃ by over half.", "We haven't compared a gradient at Pt with measurement, so the known error doesn't cover it."], "caution": "Some of these results are doubtful; see the notes after them.", "values": {"sites": {"Sc": {"Vzz_1e21_V_per_m2": 2.46, "asymmetry": 0.11, "isotope": "45Sc", "quadrupole_coupling_size_MHz": 13.1, "highest_NQR_line_MHz": 2.8}, "Pd": {"Vzz_1e21_V_per_m2": 5.82, "asymmetry": 0.0, "isotope": "105Pd", "quadrupole_coupling_size_MHz": 92.9, "highest_NQR_line_MHz": 27.9}, "Pt": {"Vzz_1e21_V_per_m2": 44.8, "asymmetry": 0.0, "Vzz_axis": "along c"}, "Ga": {"Vzz_1e21_V_per_m2": 4.79, "asymmetry": 0.85, "isotope": "69Ga", "quadrupole_coupling_size_MHz": 19.8, "highest_NQR_line_MHz": 11.0}}}, "structure": {"cell": {"a": 7.275, "c": 3.37}, "sites": [["Sc", "3f", 0.3987, 0, 0], ["Pd", "1a", 0, 0, 0], ["Pt", "2d", "1/3", "2/3", 0.5], ["Ga", "3g", 0.7276, 0, 0.5]], "relaxed_in": "r²SCAN", "starting_structure": "a calculated one from the Open Quantum Materials Database"}, "ground_state": {"method": "r²SCAN", "program": "our DFT code", "energy_above_hull_meV_per_atom": 0, "magnetic_order": "none"}, "notes_on_the_results": {"notes": ["By Löwdin's projections in our DFT code, Pt's d orbitals hold 8.99 electrons, and dxy + dx²−y² − (dxz + dyz)/2 − dz² is −0.05, with z along the axis of Vzz. These counts move charge from anions to cations, so they compare only between sites with like neighbours, and to about 0.03 electron. A positive imbalance makes Vzz more positive, but uneven p orbitals, which aren't counted, often outweigh it.", "The gradient at Pd and Pt is what is left of large parts that cancel. In our repeats of gradients over 0.3 × 10²¹ V/m² that passed our other checks, our DFT code's and VASP's sizes differed by over a quarter at 3 of 36 sites of Pd.", "At Sc, Pd and Ga, a coarser mesh of k-points may change the gradient by up to a quarter, or by 0.04 × 10²¹ V/m² where it is small.", "Where the asymmetry is near 1, Vzz's sign and axis say little."]}, "run_times": {"this_property": ["Our DFT code, r²SCAN single point with electric field gradients (9 atoms, 2,904 k-points): 2.4 min on 4 vCPUs (Intel Xeon).", "Our DFT code, r²SCAN single point with electric field gradients on a coarser k-mesh as a check (9 atoms, 1,539 k-points): 87 s on 4 vCPUs (Intel Xeon).", "Our DFT code, r²SCAN single point (9 atoms, 686 k-points): 35 s on 4 vCPUs (AMD EPYC).", "Together these used 18 vCPU-minutes."]}}